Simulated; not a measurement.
{"formula": "MnAu6Sn", "space_group": "C2/m", "property": "Mössbauer parameters", "of": {"nucleus": "119Sn"}, "method": {"name": "r²SCAN", "program": "dft", "known_error": "In our tests its isomer shifts missed 27 measured ones by 0.12 mm/s on average, and its splittings were typically a quarter off, and too large for tin(II)."}, "notes": ["The parameters are for atoms at rest. Velocities are for the γ ray of 23.87 keV. The splitting has the sign of eQVzz, for the excited level's tabulated quadrupole moment Q of −132 mb (Stone, IAEA, INDC(NDS)-0833, 2021).", "The hyperfine field rests on the calculated magnetic order, leaves out its orbital and dipolar parts, and isn't given as a value. At Sb in Pd₂MnSb it was 15% too large (Phys. Rev. C 13, OSTI 7362589).", "The isomer shift is against CaSnO₃ or SnO₂, from the density at the nucleus by a straight line that is fitted to the measured shifts of 27 sites. How well it ranks similar crystals hasn't been tested.", "Spin–orbit coupling is left out, which can move the gradients at and beside Au and Sn. In our tests it moved some heavy elements' by next to nothing, and Bi's in Bi₂Se₃ by over half.", "The gradients are those of the magnetic state, whose order, uneven filling of the orbitals or slight distortion can give a site a gradient or an asymmetry that the structure's symmetry forbids.", "The remaining notes are on the crystal's structure and ground state.", "A non-collinear magnetic order, of which none was calculated, may be lower.", "r²SCAN can give a metal moments that are too large, or that the real one lacks, and can choose the wrong order."], "structure": {"cell": {"a": 9.391, "b": 4.113, "c": 8.25, "beta": 115.58}, "sites": [["Mn", "2a", 0, 0, 0], ["Au", "4i", 0.2408, 0, 0.363], ["Au", "4i", 0.2588, 0, 0.8842], ["Au", "4i", 0.5018, 0, 0.7572], ["Sn", "2c", 0, 0, 0.5]], "relaxed_in": "r²SCAN", "starting_structure": "a calculated one from the Alexandria database"}, "values": {"sites": {"Sn": {"isomer_shift_mm_per_s": 2.26, "quadrupole_splitting_mm_per_s": -0.39, "Vzz_1e21_V_per_m2": 4.61, "asymmetry": 0.36, "Vzz_axis": "at 61° to its shortest bond (to Au)", "contact_hyperfine_field_T": null}}}, "ground_state": {"method": "r²SCAN", "program": "dft", "energy_above_hull_meV_per_atom": 47, "magnetic_order": "ferromagnetic"}, "notes_on_the_results": {"notes": ["At Sn the calculation gives a contact hyperfine field of +17.7 T, counted as positive along the crystal's net spin moment.", "By Löwdin's projections, Sn's valence shell holds 1.71 s and 2.97 p electrons, of which the p orbital along the axis of Vzz holds 0.96 electrons, and the two across it 1.00 each on average. These counts move charge from anions to cations, so they compare only between sites with like neighbours, and to about 0.03 electron. In our tests an imbalance of under 0.2 electron followed the gradient poorly. In a few test crystals an s electron was worth about +3.6 mm/s of shift, and a p electron −0.4."]}, "run_times": {"this_property": ["r²SCAN single point with electric field gradients, 2 runs (8 atoms, spin-polarised): 98 s (1,344 k-points) and 4.4 min (2,880 k-points) on 16 vCPUs (Intel Xeon).", "r²SCAN single point (8 atoms, 720 k-points, spin-polarised): 35 s on 16 vCPUs (AMD EPYC).", "Together these used 1.8 vCPU-hours."]}}